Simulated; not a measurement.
{"formula": "ScTiSnC", "space_group": "P-3m1", "property": "Mössbauer parameters", "of": {"nucleus": "119Sn"}, "method": {"name": "r²SCAN", "program": "dft", "known_error": "In our tests its isomer shifts missed 27 measured ones by 0.12 mm/s on average, and its splittings were typically a quarter off, and too large for tin(II)."}, "notes": ["The parameters are for atoms at rest. Velocities are for the γ ray of 23.87 keV. The splitting has the sign of eQVzz, for the excited level's tabulated quadrupole moment Q of −132 mb (Stone, IAEA, INDC(NDS)-0833, 2021).", "The isomer shift is against CaSnO₃ or SnO₂, from the density at the nucleus by a straight line that is fitted to the measured shifts of 27 sites. How well it ranks similar crystals hasn't been tested.", "Spin–orbit coupling is left out, which can move the gradients at and beside Sn. In our tests it moved some heavy elements' by next to nothing, and Bi's in Bi₂Se₃ by over half."], "structure": {"cell": {"a": 3.267, "c": 14.265}, "sites": [["Sc", "2d", "1/3", "2/3", 0.0857], ["Ti", "2d", "1/3", "2/3", 0.424], ["Sn", "2d", "1/3", "2/3", 0.7372], ["C", "1a", 0, 0, 0], ["C", "1b", 0, 0, 0.5]], "relaxed_in": "r²SCAN", "starting_structure": "a calculated one from the Open Quantum Materials Database"}, "values": {"sites": {"Sn": {"isomer_shift_mm_per_s": 2.15, "quadrupole_splitting_mm_per_s": 2.74, "Vzz_1e21_V_per_m2": -33.1, "asymmetry": 0, "Vzz_axis": "along c"}}}, "ground_state": {"method": "r²SCAN", "program": "dft", "energy_above_hull_meV_per_atom": 72, "magnetic_order": "none"}, "notes_on_the_results": {"notes": ["By Löwdin's projections, Sn's valence shell holds 1.51 s and 2.94 p electrons, of which the p orbital along the axis of Vzz holds 1.30 electrons, and the two across it 0.82 each on average. These counts move charge from anions to cations, so they compare only between sites with like neighbours, and to about 0.03 electron. In our tests such counts followed large changes of a gradient, but not always those of about 10%. In a few test crystals an s electron was worth about +3.6 mm/s of shift, and a p electron −0.4."]}, "run_times": {"this_property": ["r²SCAN single point with electric field gradients, 2 runs (8 atoms): 9 s (1,805 k-points) and 16 s (3,528 k-points) on 16 vCPUs (Intel Xeon).", "r²SCAN single point (8 atoms, 900 k-points): 33 s on 4 vCPUs (Intel Xeon).", "Together these used 8.9 vCPU-minutes."]}}